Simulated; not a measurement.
{"material": "amorphous SiO₂/largely crystalline HfO₂ with an oxide layer of 50% Dy and 50% Pr", "family": "dipole layers between amorphous silica and largely crystalline hafnia", "design": {"dopant": "Pr", "codopant": "Dy", "share": 50}, "added_cations_1e14_per_cm2": {"Dy": 3.63, "Pr": 3.63}, "method": "Learned potentials made this structure. NEP89 quenched the two films, and PET-MAD relaxed them, and then, with every mass set to 25 u, melted the middle of the stack at 5000 K, held it at 3200 K for 4.5 ps, cooled it to 1400 K in 9 ps and then to 100 K, and relaxed it. r²SCAN in our DFT code at 500 eV (PAW, Γ point, dipole correction) then relaxed it for up to 12 steps, towards 0.12 eV/Å. Atoms tagged 0 stayed where the potentials put them, and those tagged 2 moved as one body. The undoped stacks' and crystalline oxides' values were calculated beforehand in our DFT code, with the same PAW files. A threshold shift is the vacuum step of a blank, which is the same stack with a layer of HfO₂, less this stack's. The learned potential is poor for open 4f shells, so it melted Y in place of Dy, and only the DFT relaxation tells the two apart. There Dy is trivalent, with its 4f electrons held in the core, so their levels are left out of the gap. The learned potential is poor for open 4f shells, so it melted La in place of Pr, and only the DFT relaxation tells the two apart. There Pr is trivalent, with its 4f electrons held in the core, so their levels are left out of the gap.", "check_against_measurements": "This method missed its check: for six elements, differences between mean shifts were 0.32 V off, where 0.25 was allowed and predicting no change gives 0.44. That supports a large change's direction, and not its size. The other quantities are unchecked. Measured with Dy alone, in other stacks: about −0.25 V from a 1 nm cap, of which an unknown share reached the interface (Van Elshocht et al., Journal of Vacuum Science and Technology B 27, 209, 2009). No measured shift was compared for Pr.", "limits": "There is no silicon channel, gate metal or fixed charge, and the layer was put at the interface by hand. The potentials have no explicit long-range electrostatics. PET-MAD's energies favour large dipoles more than r²SCAN's do, so it probably exaggerates differences between layers. The slab's free faces can set its gap. The melt's height is fixed by an assumed volume for each oxide, which the added thickness mostly repeats.", "note": "This is one small glass. Its step scatters from glass to glass by 0.6 to 1.2 V, depending on the layer, so only the mean of many is a prediction. A state's shares are as our DFT code divides it among the atoms, and another division would give other shares.", "caution": "Some of these results are doubtful; see the notes after them.", "zero_of_the_shifts": "The blank only adds HfO₂ to HfO₂, which should shift nothing, yet its vacuum step lies 0.26 ± 0.05 V from that of the stack with no layer, for an unknown cause. So the zero of these shifts is unsure by about that much, and those from the blank were mostly more negative than the measured ones.", "threshold_shift_of_all_cells_V": {"mean": -0.549, "standard_error": 0.068, "cells": 128, "mean_from_the_stack_with_no_layer": -0.284}, "r2SCAN": {"vacuum_step_hafnia_less_silica_eV": 0.184, "slab_gap_eV": 3.939, "highest_filled_state_shares": {"O": 0.95, "Si": 0.0, "Hf": 0.05, "Dy": 0.0, "Pr": 0.0}, "lowest_empty_state_shares": {"O": 0.61, "Si": 0.18, "Hf": 0.0, "Dy": 0.01, "Pr": 0.19}, "threshold_shift_V": -1.153, "largest_force_left_eV_per_angstrom": 0.059, "dopants": {"Dy": {"effective_coordination_number": 5.75, "oxygen_bond_angstrom": 2.283, "share_of_its_oxygens_on_Si": 0.47, "share_of_its_oxygens_on_Hf": 0.47}, "Pr": {"effective_coordination_number": 5.2, "oxygen_bond_angstrom": 2.413, "share_of_its_oxygens_on_Si": 0.62, "share_of_its_oxygens_on_Hf": 0.33}}, "Si_O_Si_bridges": 41, "oxygens_on_one_Si": 13, "O_O_bonds": 0}, "structure_from_the_learned_potentials": {"cell_angstrom": [10.5, 10.5, 29.0], "elements": "O O O Si O O Si O O Si Si Si O O Si Si O Si O Si O Si Si Si O O Si O Si O O O Si Si O O Si O O Si O O Si O O O O O O O O O O Si O Si Si O O Si O O O O O O O O Si O O O O Hf Hf O O O O O O O O Hf Hf O O Hf O O O Hf O O O O Hf Hf O O O O Hf O Hf O O O Hf O Hf Hf O O O O O Hf Hf Hf O O O Hf Hf O O Hf O Hf O O O Hf O Hf O O O O Hf O Hf O O O O Dy Pr O O O Dy O O O O Dy Pr Pr Dy O O Pr", "tags": "01101111001111000100001000001101110101111011110100001100111001111000101021211221222121121211111111222211122221221211122112212211122222112112221111111111111111111111", "positions_angstrom": [[9.99, 1.163, 5.215], [7.455, 1.055, 10.832], [0.481, 8.708, 14.306], [6.334, 0.602, 7.004], [10.341, 8.004, 9.151], [8.714, 6.27, 14.052], [8.695, 4.648, 13.785], [9.432, 0.15, 12.504], [8.33, 4.993, 7.707], [7.31, 4.896, 8.971], [0.393, 1.994, 9.162], [4.51, 8.68, 9.75], [7.074, 7.503, 12.166], [9.958, 0.861, 9.832], [10.016, 8.405, 7.595], [2.273, 7.023, 6.825], [2.165, 5.665, 5.927], [6.237, 6.647, 11.196], [5.89, 4.426, 8.291], [10.462, 2.546, 6.004], [2.137, 4.033, 7.996], [7.879, 7.685, 5.781], [3.848, 5.761, 11.449], [8.198, 4.75, 6.09], [9.816, 9.944, 7.094], [5.176, 10.099, 6.452], [4.969, 8.501, 6.674], [7.59, 0.715, 5.986], [9.286, 4.222, 10.674], [9.251, 5.749, 10.128], [8.616, 7.689, 7.219], [6.8, 6.25, 9.741], [10.46, 6.853, 10.305], [9.024, 0.33, 11.016], [2.608, 6.528, 8.35], [7.792, 3.775, 10.078], [9.007, 10.452, 5.769], [2.81, 5.856, 12.587], [10.465, 3.33, 10.018], [7.023, 10.21, 9.936], [4.502, 1.63, 10.314], [3.49, 7.952, 6.23], [1.903, 9.248, 14.889], [8.374, 9.415, 10.394], [2.685, 0.794, 11.958], [5.061, 0.399, 13.254], [8.546, 9.016, 5.018], [1.886, 5.89, 16.364], [6.987, 0.029, 8.37], [0.841, 7.789, 6.874], [8.214, 6.169, 5.248], [1.482, 3.083, 5.643], [4.537, 7.275, 10.751], [3.528, 0.993, 13.372], [6.249, 7.796, 5.936], [5.566, 3.624, 6.892], [2.298, 5.179, 9.154], [5.41, 5.326, 11.827], [1.919, 1.504, 9.465], [2.477, 4.132, 6.411], [10.492, 2.224, 7.586], [9.225, 4.196, 12.266], [5.744, 9.432, 10.455], [3.27, 9.709, 9.848], [2.927, 8.037, 14.488], [5.664, 2.043, 7.205], [4.088, 3.887, 6.264], [4.992, 8.235, 8.263], [3.108, 0.819, 10.385], [6.736, 4.058, 5.844], [1.156, 5.745, 10.117], [9.41, 3.754, 5.66], [3.616, 0.342, 21.968], [9.021, 0.466, 19.719], [2.203, 5.598, 22.453], [2.472, 3.77, 18.334], [4.963, 9.036, 20.021], [8.824, 2.1, 23.933], [8.826, 9.096, 23.934], [2.658, 7.372, 18.396], [1.088, 0.349, 22.168], [6.339, 3.85, 22.168], [0.766, 9.1, 23.98], [6.567, 5.47, 18.618], [10.12, 0.348, 23.56], [7.769, 9.024, 14.734], [10.478, 3.92, 18.143], [2.204, 9.098, 22.454], [7.28, 5.094, 16.634], [8.825, 5.6, 23.936], [10.229, 9.298, 19.718], [9.245, 3.981, 19.955], [7.604, 1.892, 20.312], [2.457, 9.07, 20.284], [7.759, 7.383, 18.172], [6.683, 2.148, 16.437], [3.957, 7.207, 19.938], [6.36, 1.98, 18.582], [8.867, 7.343, 21.976], [3.574, 9.096, 23.926], [8.868, 0.344, 21.977], [0.766, 2.099, 23.981], [1.357, 9.007, 18.482], [7.727, 9.059, 20.25], [1.3, 5.624, 18.351], [6.34, 0.351, 22.168], [3.615, 3.846, 21.97], [1.087, 3.848, 22.165], [4.868, 7.348, 23.555], [10.302, 5.683, 19.969], [7.456, 9.1, 22.461], [2.202, 2.1, 22.453], [5.103, 0.324, 18.233], [6.014, 2.099, 23.982], [7.785, 5.656, 20.261], [5.189, 6.113, 15.359], [10.259, 2.199, 20.236], [4.867, 0.348, 23.554], [10.12, 3.848, 23.559], [1.161, 2.183, 18.77], [2.47, 2.13, 20.377], [1.089, 7.348, 22.167], [6.341, 7.35, 22.17], [3.85, 3.834, 19.823], [4.868, 3.848, 23.554], [6.014, 5.598, 23.982], [7.823, 3.639, 18.586], [6.351, 9.051, 18.559], [2.493, 5.585, 20.221], [7.454, 2.1, 22.46], [3.573, 2.097, 23.924], [3.574, 5.6, 23.925], [0.767, 5.597, 23.98], [10.12, 7.348, 23.559], [5.251, 3.857, 18.087], [9.152, 7.448, 19.71], [3.617, 7.344, 21.969], [4.929, 2.097, 20.024], [2.229, 0.443, 18.501], [8.865, 3.847, 21.977], [7.455, 5.599, 22.462], [6.014, 9.101, 23.981], [3.774, 0.326, 19.839], [7.252, 3.863, 13.994], [5.74, 8.755, 16.524], [0.016, 7.391, 11.793], [5.249, 7.072, 18.302], [3.747, 7.35, 16.397], [6.263, 0.039, 15.271], [1.924, 9.17, 16.525], [9.88, 4.117, 14.761], [2.588, 0.206, 14.464], [5.618, 4.042, 15.648], [3.974, 2.569, 13.629], [5.075, 5.449, 20.152], [7.602, 0.23, 18.242], [10.097, 1.156, 17.942], [7.158, 7.111, 15.694], [8.952, 3.03, 16.545], [1.164, 6.306, 14.158], [9.018, 8.498, 13.036], [3.5, 4.808, 10.176], [0.095, 7.36, 18.176], [5.753, 2.581, 11.926]]}, "structure_after_r2SCAN": {"cell_angstrom": [10.5, 10.5, 29.0], "elements": "O O O Si O O Si O O Si Si Si O O Si Si O Si O Si O Si Si Si O O Si O Si O O O Si Si O O Si O O Si O O Si O O O O O O O O O O Si O Si Si O O Si O O O O O O O O Si O O O O Hf Hf O O O O O O O O Hf Hf O O Hf O O O Hf O O O O Hf Hf O O O O Hf O Hf O O O Hf O Hf Hf O O O O O Hf Hf Hf O O O Hf Hf O O Hf O Hf O O O Hf O Hf O O O O Hf O Hf O O O O Dy Pr O O O Dy O O O O Dy Pr Pr Dy O O Pr", "tags": "01101111001111000100001000001101110101111011110100001100111001111000101021211221222121121211111111222211122221221211122112212211122222112112221111111111111111111111", "positions_angstrom": [[9.99, 1.163, 5.215], [7.474, 1.039, 10.804], [0.516, 8.635, 14.111], [6.334, 0.602, 7.004], [10.348, 8.014, 9.142], [8.763, 6.122, 13.89], [8.733, 4.503, 13.621], [9.44, 0.159, 12.486], [8.33, 4.993, 7.707], [7.31, 4.896, 8.971], [0.434, 1.965, 9.134], [4.512, 8.653, 9.758], [7.055, 7.473, 12.168], [9.996, 0.852, 9.829], [10.016, 8.405, 7.595], [2.273, 7.023, 6.825], [2.165, 5.665, 5.927], [6.223, 6.622, 11.191], [5.89, 4.426, 8.291], [10.462, 2.546, 6.004], [2.137, 4.033, 7.996], [7.879, 7.685, 5.781], [3.858, 5.682, 11.415], [8.198, 4.75, 6.09], [9.816, 9.944, 7.094], [5.176, 10.099, 6.452], [4.969, 8.501, 6.674], [7.59, 0.715, 5.986], [9.341, 4.206, 10.562], [9.257, 5.725, 9.997], [8.616, 7.689, 7.219], [6.8, 6.248, 9.734], [10.454, 6.823, 10.253], [9.042, 0.328, 10.996], [2.608, 6.528, 8.35], [7.814, 3.751, 10.046], [9.007, 10.452, 5.769], [2.779, 5.62, 12.508], [10.526, 3.326, 9.925], [7.026, 10.185, 9.93], [4.563, 1.595, 10.16], [3.49, 7.952, 6.23], [2.0, 9.068, 14.611], [8.395, 9.41, 10.379], [2.731, 0.883, 11.859], [5.144, 0.36, 13.0], [8.546, 9.016, 5.018], [1.917, 5.599, 15.994], [6.987, 0.029, 8.37], [0.841, 7.789, 6.874], [8.214, 6.169, 5.248], [1.482, 3.083, 5.643], [4.526, 7.24, 10.755], [3.624, 0.942, 13.245], [6.249, 7.796, 5.936], [5.566, 3.624, 6.892], [2.31, 5.171, 9.141], [5.424, 5.264, 11.771], [1.96, 1.472, 9.368], [2.477, 4.132, 6.411], [10.492, 2.224, 7.586], [9.405, 4.187, 12.137], [5.77, 9.378, 10.447], [3.284, 9.69, 9.833], [2.959, 7.857, 14.106], [5.664, 2.043, 7.205], [4.088, 3.887, 6.264], [4.992, 8.235, 8.263], [3.167, 0.826, 10.292], [6.736, 4.058, 5.844], [1.16, 5.725, 10.092], [9.41, 3.754, 5.66], [3.654, -0.024, 21.563], [9.05, 0.119, 19.317], [2.241, 5.233, 22.048], [2.504, 3.417, 17.92], [4.978, 8.699, 19.624], [8.862, 1.734, 23.527], [8.864, 8.73, 23.529], [2.699, 7.007, 18.022], [1.126, -0.017, 21.762], [6.377, 3.484, 21.763], [0.804, 8.734, 23.574], [6.604, 5.112, 18.244], [10.158, -0.018, 23.155], [7.832, 8.874, 14.673], [10.505, 3.582, 17.76], [2.242, 8.732, 22.048], [7.298, 4.77, 16.281], [8.863, 5.234, 23.53], [10.248, 8.956, 19.317], [9.301, 3.643, 19.563], [7.631, 1.517, 19.919], [2.49, 8.713, 19.892], [7.793, 7.058, 17.768], [6.714, 1.837, 16.066], [4.006, 6.836, 19.551], [6.392, 1.643, 18.229], [8.905, 6.977, 21.57], [3.612, 8.73, 23.521], [8.906, -0.022, 21.572], [0.803, 1.734, 23.576], [1.398, 8.64, 18.134], [7.756, 8.695, 19.853], [1.339, 5.276, 17.966], [6.378, -0.015, 21.762], [3.652, 3.48, 21.565], [1.124, 3.483, 21.76], [4.905, 6.983, 23.15], [10.357, 5.347, 19.582], [7.494, 8.734, 22.055], [2.24, 1.734, 22.047], [5.119, 0.003, 17.816], [6.051, 1.733, 23.576], [7.847, 5.31, 19.852], [5.217, 5.809, 15.021], [10.294, 1.835, 19.832], [4.905, -0.018, 23.148], [10.158, 3.482, 23.154], [1.188, 1.84, 18.359], [2.499, 1.788, 19.961], [1.127, 6.982, 21.762], [6.378, 6.984, 21.764], [3.876, 3.48, 19.427], [4.905, 3.482, 23.149], [6.052, 5.232, 23.577], [7.853, 3.272, 18.222], [6.375, 8.706, 18.202], [2.54, 5.217, 19.815], [7.492, 1.734, 22.054], [3.61, 1.731, 23.518], [3.612, 5.234, 23.519], [0.805, 5.232, 23.574], [10.157, 6.982, 23.154], [5.275, 3.506, 17.703], [9.186, 7.099, 19.31], [3.654, 6.978, 21.563], [4.961, 1.746, 19.647], [2.232, 0.095, 18.128], [8.902, 3.481, 21.572], [7.493, 5.234, 22.056], [6.052, 8.735, 23.576], [3.794, -0.01, 19.439], [7.294, 3.688, 13.636], [5.662, 8.403, 16.204], [-0.006, 7.315, 11.745], [5.303, 6.703, 17.939], [3.768, 7.05, 16.014], [6.17, -0.222, 15.1], [2.069, 8.857, 16.222], [9.893, 3.942, 14.593], [2.727, 0.05, 14.294], [5.576, 3.733, 15.353], [4.107, 2.483, 13.636], [5.122, 5.073, 19.782], [7.609, -0.118, 17.848], [10.086, 0.847, 17.522], [7.156, 6.836, 15.43], [8.974, 2.626, 16.21], [1.049, 6.152, 13.939], [9.046, 8.499, 12.978], [3.54, 4.779, 10.102], [0.129, 7.014, 17.778], [5.832, 2.545, 11.84]]}, "notes_on_the_results": {"known_limit": "Where our DFT code holds a lanthanide's 4f shell in the core, it uses pslibrary's PAW files with an added f projector. That projector was set by agreement with VASP, so a repeat in VASP isn't wholly independent. "}, "run_times": ["melt and quench of 2 cells with the learned potential PET-MAD, 64 runs (164 atoms): 3,172 to 6,674 s each on 4 vCPUs (AMD EPYC, Intel Xeon).", "r²SCAN relaxation in our DFT code, 128 runs (164 atoms): 151 to 1,107 s each on 16 vCPUs (AMD EPYC, Intel Xeon).", "HSE06 single point in our DFT code, 4 runs (164 atoms): 592 to 872 s each on 16 vCPUs (AMD EPYC, Intel Xeon)."]}